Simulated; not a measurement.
{"series": "Mn adatoms on metals' fcc (110) faces", "what_changes": "the substrate's metal", "about": "These values are gathered from the members' own records, and the series may have further members that aren't given here. A pair of members is compared in the methods that have both. The methods disagree on it if two put it in opposite orders, each by more than any stated margin, and it's otherwise too close to tell if one is within that margin. Signs are counted likewise. A percentage is null where the mean size is within the margin. Agreement between methods doesn't show that they're right.", "quantities": [{"quantity": "barrier for hopping, in the easiest direction, in eV", "methods_and_checks": ["Plane-wave PAW in the DFT code. Sites and paths were searched on a learned potential that was corrected to each member's first method, and were converged in every semilocal one, while any hybrid's values are single points. A barrier for hopping is the highest saddle on the lowest route that was found from the adatom's lowest site to a copy of it, less that site's energy. On flat faces, mostly of metals, r²SCAN+rVV10's barriers have a median error of 26% against 87 measurements, which misses our mark of 20%."], "members": [{"member": "Al(110)", "note": "Its own record lists a doubt, and the adatom is only metastable on the surface. A rearranged structure has an adsorption energy of -3.62 eV in r²SCAN+rVV10.", "r²SCAN+rVV10": 0.559, "PBEsol": 0.55, "RPBE": 0.557}, {"member": "Cu(110)", "r²SCAN+rVV10": 0.14, "PBEsol": 0.165, "RPBE": 0.141}, {"member": "Rh(110)", "note": "Its own record lists a doubt.", "PBEsol": 0.372, "r²SCAN+rVV10": 0.299, "RPBE": 0.311}, {"member": "Ag(110)", "r²SCAN+rVV10": 0.175, "PBEsol": 0.201, "RPBE": 0.157}, {"member": "Ir(110)", "note": "Its own record lists a doubt.", "PBEsol": 0.532, "r²SCAN+rVV10": 0.434, "RPBE": 0.431}], "agreement": {"margin": 0.02, "all methods": {"on_each_member's_sign": {"agree": 5, "disagree": 0}, "on_each_pair's_order": {"agree": 8, "disagree": 0, "too_close_to_tell": 2}}, "PBEsol against r²SCAN+rVV10": {"on_each_member's_sign": {"agree": 5, "disagree": 0}, "on_each_pair's_order": {"agree": 9, "disagree": 0, "too_close_to_tell": 1}, "mean_difference": 0.0426, "mean_absolute_difference_as_percent_of_the_mean_size": 14.4, "mean_absolute_difference_in_changes_between_members_as_percent_of_their_mean_size": 23.9}, "RPBE against r²SCAN+rVV10": {"on_each_member's_sign": {"agree": 5, "disagree": 0}, "on_each_pair's_order": {"agree": 9, "disagree": 0, "too_close_to_tell": 1}, "mean_difference": -0.002, "mean_absolute_difference_as_percent_of_the_mean_size": 2.2, "mean_absolute_difference_in_changes_between_members_as_percent_of_their_mean_size": 5.8}}}, {"quantity": "barrier for hopping, in any other direction, in eV", "methods_and_checks": ["Plane-wave PAW in the DFT code. Sites and paths were searched on a learned potential that was corrected to each member's first method, and were converged in every semilocal one, while any hybrid's values are single points. A barrier for hopping is the highest saddle on the lowest route that was found from the adatom's lowest site to a copy of it, less that site's energy. On flat faces, mostly of metals, r²SCAN+rVV10's barriers have a median error of 26% against 87 measurements, which misses our mark of 20%."], "members": [{"member": "Al(110)", "note": "Its own record lists a doubt, and the adatom is only metastable on the surface. A rearranged structure has an adsorption energy of -3.62 eV in r²SCAN+rVV10.", "r²SCAN+rVV10": 1.226, "PBEsol": 1.505, "RPBE": 1.235}, {"member": "Cu(110)", "r²SCAN+rVV10": 1.063, "PBEsol": 1.24, "RPBE": 0.982}, {"member": "Rh(110)", "note": "Its own record lists a doubt.", "PBEsol": 1.371, "r²SCAN+rVV10": 1.244, "RPBE": 1.134}, {"member": "Ag(110)", "r²SCAN+rVV10": 0.96, "PBEsol": 1.126, "RPBE": 0.845}, {"member": "Ir(110)", "note": "Its own record lists a doubt.", "PBEsol": 1.376, "r²SCAN+rVV10": 1.247, "RPBE": 1.128}], "agreement": {"margin": 0.02, "all methods": {"on_each_member's_sign": {"agree": 5, "disagree": 0}, "on_each_pair's_order": {"agree": 7, "disagree": 1, "too_close_to_tell": 2}}, "PBEsol against r²SCAN+rVV10": {"on_each_member's_sign": {"agree": 5, "disagree": 0}, "on_each_pair's_order": {"agree": 7, "disagree": 1, "too_close_to_tell": 2}, "mean_difference": 0.176, "mean_absolute_difference_as_percent_of_the_mean_size": 15.3, "mean_absolute_difference_in_changes_between_members_as_percent_of_their_mean_size": 46.6}, "RPBE against r²SCAN+rVV10": {"on_each_member's_sign": {"agree": 5, "disagree": 0}, "on_each_pair's_order": {"agree": 7, "disagree": 1, "too_close_to_tell": 2}, "mean_difference": -0.0832, "mean_absolute_difference_as_percent_of_the_mean_size": 7.6, "mean_absolute_difference_in_changes_between_members_as_percent_of_their_mean_size": 38.4}}}, {"quantity": "barrier for exchange with a surface atom, in eV", "methods_and_checks": ["Plane-wave PAW in the DFT code. Sites and paths were searched on a learned potential that was corrected to each member's first method, and were converged in every semilocal one, while any hybrid's values are single points. In an exchange the adatom takes a surface atom's place, and that atom becomes the adatom. On flat faces, mostly of metals, r²SCAN+rVV10's barriers have a median error of 26% against 87 measurements, which misses our mark of 20%."], "members": [{"member": "Al(110)", "note": "Its own record lists a doubt, and the adatom is only metastable on the surface. A rearranged structure has an adsorption energy of -3.62 eV in r²SCAN+rVV10.", "r²SCAN+rVV10": 0.433, "PBEsol": 0.329, "RPBE": 0.38}, {"member": "Cu(110)", "r²SCAN+rVV10": 0.248, "PBEsol": 0.244, "RPBE": 0.187}, {"member": "Rh(110)", "note": "Its own record lists a doubt.", "PBEsol": 0.776, "r²SCAN+rVV10": 0.656, "RPBE": 0.68}, {"member": "Ag(110)", "r²SCAN+rVV10": 0.18, "PBEsol": 0.195, "RPBE": 0.109}, {"member": "Ir(110)", "note": "Its own record lists a doubt.", "PBEsol": 1.155, "r²SCAN+rVV10": 1.106, "RPBE": 1.042}], "agreement": {"margin": 0.02, "all methods": {"on_each_member's_sign": {"agree": 5, "disagree": 0}, "on_each_pair's_order": {"agree": 10, "disagree": 0}}, "PBEsol against r²SCAN+rVV10": {"on_each_member's_sign": {"agree": 5, "disagree": 0}, "on_each_pair's_order": {"agree": 10, "disagree": 0}, "mean_difference": 0.0152, "mean_absolute_difference_as_percent_of_the_mean_size": 11.1, "mean_absolute_difference_in_changes_between_members_as_percent_of_their_mean_size": 22.2}, "RPBE against r²SCAN+rVV10": {"on_each_member's_sign": {"agree": 5, "disagree": 0}, "on_each_pair's_order": {"agree": 10, "disagree": 0}, "mean_difference": -0.045, "mean_absolute_difference_as_percent_of_the_mean_size": 10.4, "mean_absolute_difference_in_changes_between_members_as_percent_of_their_mean_size": 8.9}}}, {"quantity": "adsorption energy, in eV", "methods_and_checks": ["Plane-wave PAW in the DFT code. Sites and paths were searched on a learned potential that was corrected to each member's first method, and were converged in every semilocal one, while any hybrid's values are single points. An adsorption energy is from the clean slab and the free atom, and is negative where the atom binds. Against 26 measured adsorption energies of metal atoms, nearly all on metals, r²SCAN+rVV10's median error is 26% (0.53 eV; always guessing the measured median gives 15%), and it binds too strongly in 21. That misses our mark of 10%."], "members": [{"member": "Al(110)", "note": "Its own record lists a doubt, and the adatom is only metastable on the surface. A rearranged structure has an adsorption energy of -3.62 eV in r²SCAN+rVV10.", "r²SCAN+rVV10": -3.105, "PBEsol": -3.688, "RPBE": -2.85}, {"member": "Cu(110)", "r²SCAN+rVV10": -3.096, "PBEsol": -3.378, "RPBE": -2.437}, {"member": "Rh(110)", "note": "Its own record lists a doubt.", "PBEsol": -4.643, "r²SCAN+rVV10": -4.213, "RPBE": -3.599}, {"member": "Ag(110)", "r²SCAN+rVV10": -2.594, "PBEsol": -2.885, "RPBE": -1.929}, {"member": "Ir(110)", "note": "Its own record lists a doubt.", "PBEsol": -5.051, "r²SCAN+rVV10": -4.699, "RPBE": -3.975}], "agreement": {"margin": 0.02, "all methods": {"on_each_member's_sign": {"agree": 5, "disagree": 0}, "on_each_pair's_order": {"agree": 9, "disagree": 0, "too_close_to_tell": 1}}, "PBEsol against r²SCAN+rVV10": {"on_each_member's_sign": {"agree": 5, "disagree": 0}, "on_each_pair's_order": {"agree": 9, "disagree": 0, "too_close_to_tell": 1}, "mean_difference": -0.388, "mean_absolute_difference_as_percent_of_the_mean_size": 10.9, "mean_absolute_difference_in_changes_between_members_as_percent_of_their_mean_size": 13.9}, "RPBE against r²SCAN+rVV10": {"on_each_member's_sign": {"agree": 5, "disagree": 0}, "on_each_pair's_order": {"agree": 9, "disagree": 0, "too_close_to_tell": 1}, "mean_difference": 0.583, "mean_absolute_difference_as_percent_of_the_mean_size": 16.5, "mean_absolute_difference_in_changes_between_members_as_percent_of_their_mean_size": 18.6}}}]}